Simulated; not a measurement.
{"film": "amorphous InGaZnO₄", "defect": "an oxygen vacancy", "method": "Plane-wave PAW DFT in VASP 6.6.1, with the potentials In_d, Ga_d_GW, Zn, O and H, at 450 eV, in a periodic amorphous cell of about 72 metal atoms, made self-consistent at the one k-point (¼, ¼, ¼). Each run begins with a rough one in PBEsol, which in a charged cell gives a BRMIX warning, as it starts from neutral atoms. Every run is a single point at a structure that r²SCAN relaxed in our DFT code, in a cell that a learned potential had quenched. A defect's structure is a minimum from a search about one site. It needn't be the lowest there, nor its charge the stable one. The cell has one defect for about 100 O, and a uniform background cancels any charge. Its O are matched to the perfect film's by the least movement, which also names any vacant site, and a distance from the defect is from the nearest of that site and its H. r²SCAN and LAK are meta-GGAs, and HSE06 is a screened hybrid. A shift is a core electron's binding energy, as XPS sees it, less its element's mean in the perfect cell. An initial-state shift has no hole, and is that of the depth of r²SCAN's 1s level, for the metals too. A shift with the hole comes from the cost in total energy of taking an electron from one atom's O 1s, In 3d, Ga 2p or Zn 2p shell and out of the cell, while the valence electrons relax, without spin, and the atoms and the other core electrons are held. That cost less the 1s level's depth is set against its mean over eight O, or two atoms of that metal, drawn at random from the perfect cell, and the difference is added to the initial-state shift. A defect's cell is aligned with the perfect one on the levels of the half of the atoms that lie furthest from the defect. The atoms described are any hydroxyl's O, the nearest metal to any H on metal and, where electrons are trapped, the nearby metal or pair of metals whose spheres gain most s electrons in r²SCAN. Beside an H, those must also match the metals that hold the electrons in our DFT code. If that leaves no O or no metal, the most changed one is added, which is that within 4 Å whose 1s level the defect moves most, up or down. In, Ga and Zn count as bonded to O within 2.65, 2.35 and 2.5 Å, and to H within 2.45, 2.2 and 2.25, and H to O within 1.3.", "film's_making": "The film is modelled by 8 cubic, periodic and stoichiometric cells of 168 atoms, with no surface and no hydrogen of their own. A learned potential cooled each from a melt, at 10 K/ps from 1,900 to 700 K, at no pressure. r²SCAN relaxed the cells to zero pressure, though a cube keeps a shear stress of about 1 GPa, and aged them: it put a vacancy (neutral, and +2) or a proton at each O, or a hydride beside each metal atom, relaxed, undid that and relaxed again, and kept any form that was over 0.04 eV lower with no O–O or metal–metal bond. A wider search can still find lower ones. A sputtered or ALD film isn't made so, and its structure may differ.", "known_errors": "An initial-state shift can have the wrong sign beside a defect: in our first 450 or so defects, r²SCAN's hole added 0.4 to 1.0 eV at a hydroxyl, and took 0.3 to 1.0 eV from a metal with trapped electrons, 0.2 ± 0.1 from a hydride's metal and 0.1 ± 0.2 from an O beside a vacancy. Beside a charged defect that was alone, with no free carriers, the shifts would be roughly 0.2 eV higher for each positive charge and lower for each negative one, which can be 100% of them, and that isn't added. The few drawn atoms leave the zero of the shifts with a hole unsure by about 0.04 eV, or 8% of a shift of 0.5 eV. In five defects' cells, a cutoff of 600 eV or four k-points moved r²SCAN's shifts by at most 0.01 eV, or 2% of their mean size. Between gases, such shifts were within about 5% of those of PySCF with all electrons, though each metal had only two or three gases. No larger cell was tried, and no second code has repeated a film.", "lab_check": "Against hydroxyls' measured O 1s shifts in eight crystalline hydroxides and oxyhydroxides, r²SCAN's were 14% (0.16 eV) off on average, mostly too small, which passes our bar of 25%. LAK's and HSE06's were 12% off. In amorphous InGaZnO₄, ZnGa₂O₄ and ZnAl₂O₄, seven separations of O 1s from a metal's line, less the same in that metal's own oxide, were 92% (0.23 eV) off in r²SCAN, which misses that bar, though the sources themselves scatter by 0.1 to 0.3 eV. The shifts of metal–metal bonds in GaSe and InSe had the right sign and were 33% too small, but are too few for a test. No shift at a vacancy or a hydride was checked.", "series": "XPS shifts: oxygen vacancies in amorphous InGaZnO₄", "cell": {"name": "cell 8, site 101", "atoms_with_no_defect": "In24 Ga24 Zn24 O96", "side_Å": 12.92, "film's_density_g/cm³": 5.84}, "charge": "0", "metals_about_the_vacant_site_in_the_perfect_film": "InGaZn", "atoms_within_4_Å_of_the_defect_or_described_below,_by_their_numbers_in_this_cell,_xyz_in_Å": "the vacant site: 0.00 0.00 0.00; In 11: -1.28 0.89 0.26; Ga 40: -0.43 -1.34 -0.82; O 114: 0.97 -2.42 -0.13; O 85: 0.36 2.42 0.93; Zn 59: 2.10 1.58 0.36; O 74: -0.12 -0.78 -2.56; O 126: -1.14 -1.72 1.89; O 142: 2.23 0.96 -1.43; O 164: -1.52 1.05 2.39; Zn 69: 0.80 -2.38 1.77; O 118: -1.52 -2.87 -0.94; Ga 42: -0.70 -0.43 3.34; In 20: 1.08 0.77 -3.19; O 84: -2.55 2.32 -0.62; O 132: 1.12 -1.12 3.17; Zn 57: -0.04 2.39 2.95; O 115: 3.02 1.36 2.03; O 121: -0.15 2.57 -2.99", "about_this_form": ["The perfect film here is a lower form of the cell, to which the search for this defect led, though the drawn atoms are the first form's."], "atoms": [{"line": "O 1s of atom 85", "is": "the most changed O within 4 Å", "neighbours_(and_how_many_O_each_metal_has)": "Ga at 1.88 Å (4 O), Zn at 2.02 Å (3 O), Zn at 2.06 Å (5 O), In at 2.34 Å (3 O)", "from_the_defect_Å": 2.62, "in_the_perfect_film": "Ga at 1.83 Å (4 O), Zn at 1.95 Å (5 O), Zn at 1.98 Å (4 O)", "moved_from_there_Å": 0.68, "initial-state_shift_in_r²SCAN_eV": 0.52, "of_which_the_change_from_the_perfect_film_eV": 0.62, "shift_with_the_hole_eV": {"r²SCAN": 0.31, "LAK": 0.32, "HSE06": 0.3}}, {"line": "In 3d of atom 11", "is": "a metal with a share of the trapped electrons", "neighbours": "O at 2.11, 2.16 and 2.34 Å; nearest metal Ga at 2.62 Å", "from_the_defect_Å": 1.58, "in_the_perfect_film": "O at 2.09, 2.13, 2.21, 2.23, 2.28 and 2.50 Å; nearest metal Ga at 3.04 Å", "moved_from_there_Å": 0.9, "s_electrons_gained_in_r²SCAN": 0.22, "initial-state_shift_in_r²SCAN_eV": 0.28, "of_which_the_change_from_the_perfect_film_eV": 0.17, "shift_with_the_hole_eV": {"r²SCAN": -0.12, "LAK": -0.15, "HSE06": -0.14}}, {"line": "Ga 2p of atom 40", "is": "a metal with a share of the trapped electrons", "neighbours": "O at 1.85, 1.88 and 1.90 Å; nearest metal In at 2.62 Å", "from_the_defect_Å": 1.63, "in_the_perfect_film": "O at 1.80, 1.84, 1.89 and 1.90 Å; nearest metal Zn at 2.84 Å", "moved_from_there_Å": 0.66, "s_electrons_gained_in_r²SCAN": 0.05, "initial-state_shift_in_r²SCAN_eV": -0.27, "of_which_the_change_from_the_perfect_film_eV": -0.06, "shift_with_the_hole_eV": {"r²SCAN": -0.68, "LAK": -0.79, "HSE06": -0.73}}], "other_atoms_within_4_Å": {"columns": "the atom (and its neighbours), its distance from the defect in Å, its initial-state shift in r²SCAN, and the change in that from the perfect film, in eV", "rows": ["O 114 (InGaZn, was In2GaZn) 2.61 -0.52 -0.58", "Zn 59 (3 O, was 4 O) 2.65 0.78 0.87", "O 74 (In2Ga) 2.68 -0.56 -0.14", "O 126 (Ga2Zn, was InGa2Zn) 2.80 -0.57 -0.45", "O 142 (InGaZn) 2.82 0.08 0.27", "O 164 (InGaZn2) 3.03 -0.05 0.08", "Zn 69 (4 O) 3.07 -0.08 -0.20", "O 118 (InGa2) 3.38 -0.47 -0.12", "Ga 42 (5 O) 3.43 -0.14 -0.14", "In 20 (5 O) 3.45 -0.01 0.04", "O 84 (InGaZn) 3.51 -0.12 0.12", "O 132 (GaZn3) 3.55 0.18 -0.07", "Zn 57 (5 O) 3.80 0.17 0.28", "O 115 (InZn3) 3.88 0.48 0.26", "O 121 (InGaZn2) 3.94 0.06 -0.15"]}, "initial-state_shifts_in_r²SCAN_of_the_cell's_95_O": {"mean_change_from_the_perfect_film_of_the_11_within_4_Å_eV": -0.01, "greatest_eV": {"here": 1.12, "at_the_same_sites_in_the_perfect_film": 1.06}, "number_over_+0.8_eV": {"here": 3, "at_the_same_sites_in_the_perfect_film": 2}}, "mean_seconds_for_one_hole_on_16_vCPUs,_with_the_last_two_starting_from_r²SCAN's_orbitals": {"the start in PBEsol": 266, "r²SCAN": 414, "LAK": 500, "HSE06": 2779}, "run_times": ["r²SCAN ground state, with core levels and field gradients, in VASP, 2 runs (167 to 168 atoms): 454 to 681 s each on 16 vCPUs (AMD EPYC, Intel Xeon).", "single points with a core hole in r²SCAN, then LAK, then HSE06, in VASP, 3 runs (167 atoms): 3,835 to 4,173 s each on 16 vCPUs (AMD EPYC, Intel Xeon).", "LAK ground state, with core levels and field gradients, in VASP (167 atoms): 705 s on 16 vCPUs (Intel Xeon).", "HSE06 ground state, with core levels and field gradients, in VASP (167 atoms): 3,334 s on 16 vCPUs (AMD EPYC)."]}